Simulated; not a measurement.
{"formula": "Sr3Cu2In4", "space_group": "C2/m", "property": "plasma frequency and Fermi velocity", "method": {"name": "r²SCAN", "program": "The DFT code and BoltzTraP2 26.3.1", "known_error": "In our tests on 28 metals, its plasma frequencies missed the measured ones by 13% in the median and were mostly too high, most of all in the magnets Fe and FeSn, at 1.7 and 2.6 times the measured."}, "notes": ["BoltzTraP2 interpolated the bands from 1876 irreducible k-points. The sums over the Fermi surface are at 300 K, without spin–orbit coupling. The plasma frequency is Drude's, unscreened. All electrons are taken to have one mean free path λ, which isn't calculated. Correlations that make electrons heavier are left out."], "structure": {"cell": {"a": 11.648, "b": 4.754, "c": 9.454, "beta": 110.64}, "sites": [["Sr", "2a", 0, 0, 0], ["Sr", "4i", 0.3195, 0, 0.3604], ["Cu", "4i", 0.4044, 0, 0.7334], ["In", "4i", 0.0238, 0, 0.3542], ["In", "4i", 0.2611, 0, 0.9125]], "relaxed_in": "r²SCAN", "starting_structure": "a calculated one from the Alexandria database"}, "values": {"plasma_frequency_eV": 3.24, "rms_fermi_velocity_1e5_m_per_s": 4.81, "resistivity_times_mean_free_path_1e-16_ohm_m2": 24.9, "lowest_plasma_frequency_eV": 2.3, "highest_plasma_frequency_eV": 4.04, "resistivity_times_mean_free_path_along_best_axis_1e-16_ohm_m2": 15.9, "resistivity_times_mean_free_path_along_worst_axis_1e-16_ohm_m2": 46.7}, "ground_state": {"method": "r²SCAN", "program": "dft", "energy_above_hull_meV_per_atom": 66, "magnetic_order": "none"}, "notes_on_the_results": {"notes": ["The plasma frequency is 4.04 eV along b, 3.16 at 8° from the normal to the ab plane and 2.30 at 8° from a, with a root mean square of 3.24. On their own k-mesh, these sums have 0.47 states per eV and atom at the Fermi level.", "The resistivity times λ is 15.9 × 10⁻¹⁶ Ω m² along b, 27.7 at 4° from the normal to the ab plane and 46.7 at 4° from a, with a harmonic mean of 24.9."]}, "run_times": {"this_property": ["r²SCAN single point with band energies, 8 runs (9 atoms, 192 k-points): from 9 s (bands at 104 k-points) to 28 s (bands at 713 k-points) on 16 vCPUs (AMD EPYC), summing to 3.0 min.", "BoltzTraP2, band interpolation and Boltzmann transport, 4 runs (9 atoms, 6 bands): from 3 s (104 irreducible k-points) to 20 s (1,876 irreducible k-points) on 4 vCPUs (AMD EPYC), summing to 34 s.", "Together these used 51 vCPU-minutes."]}}